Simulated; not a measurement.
{"formula": "AuRhS2", "space_group": "R-3m", "property": "orbital make-up of the electronic states", "method": {"name": "r²SCAN, with Löwdin's projections of the states", "program": "our DFT code", "known_error": "In our tests on 61 crystals, our DFT code and VASP agreed within 0.05 eV on a centre and 1 point on a share nine times in ten, but another choice of orbitals often changes a share by 10 to 60% of itself, and typically moves a centre by 0.1 eV, or by 0.3 for an early metal's d and 0.7 for a metal's p."}, "notes": ["Our DFT code projects the states on free atoms' orbitals, made orthogonal by Löwdin's method, and our own script averages over energy, so counts and shares are approximate.", "A shell's centre is the mean energy of the middle 80% of its filled states, over all its element's atoms, and its marks are the means around their 10% and 90% points. Its count includes its share of the bonds, so a formally empty shell has one too.", "Energies are from the valence-band top, and states are counted down to −12 eV, or −17 for S 3p. A shell may have gaps between its marks, so its centre is a mean and needn't be a level. Weight in a distant band can pull a mark far out, and the centre too.", "The shares of the highest filled and the lowest empty state are means over any states that are degenerate with them. Those within 0.3 eV can differ, since a flatter band nearby can outweigh that state.", "The rest of the states lies in shells that aren't named, such as most elements' outer s, or in no orbital, as between the atoms. Most metals' empty p shells aren't projected on, so their neighbours' counts and shares take in part of that weight.", "These states are calculated without spin–orbit coupling, which would split Au 5d."], "values": {"filled_shells": {"Au 5d": {"electrons_per_atom": 9.5, "centre_eV": -3.12, "lower_mark_eV": -5.1, "upper_mark_eV": -1.8}, "Rh 4d": {"electrons_per_atom": 7.8, "centre_eV": -2.59, "lower_mark_eV": -5.5, "upper_mark_eV": -0.7}, "S 3p": {"electrons_per_atom": 4.4, "centre_eV": -3.92, "lower_mark_eV": -6.5, "upper_mark_eV": -0.8}}, "shares_within_0.3_eV_of_the_valence_band_top_percent": {"S 3p": 59, "Rh 4d": 29, "Au 5d": 9, "the rest": 2}, "shares_within_0.3_eV_of_the_conduction_band_bottom_percent": {"Rh 4d": 47, "S 3p": 19, "Au 5d": 4, "the rest": 29}, "shares_of_the_highest_filled_state_percent": {"S 3p": 68, "Rh 4d": 18, "Au 5d": 13, "the rest": 2}, "shares_of_the_lowest_empty_state_percent": {"Rh 4d": 50, "S 3p": 14, "Au 5d": 5, "the rest": 30}}, "structure": {"cell": {"a": 3.548, "c": 20.897}, "sites": [["Au", "3a", 0, 0, 0], ["Rh", "3b", 0, 0, 0.5], ["S", "6c", 0, 0, 0.1099]], "relaxed_in": "r²SCAN", "starting_structure": "a calculated one from the Open Quantum Materials Database"}, "ground_state": {"method": "r²SCAN", "program": "our DFT code", "energy_above_hull_meV_per_atom": 0, "magnetic_order": "none"}, "notes_on_the_results": {"notes": ["The remaining notes are on the crystal's structure and ground state.", "At its size, the gap in r²SCAN is typically 20 to 40% too narrow, by our tests, and can be under half the real one."]}, "run_times": {"this_property": ["Our DFT code, r²SCAN single point with density of states (4 atoms, 8×8×8 k-mesh, 18×18×18 k-mesh for the density of states): 22 s on 4 vCPUs (AMD EPYC)."]}}